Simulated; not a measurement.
{"formula": "C4H10CaN2O10", "space_group": "C2/c", "property": "spin–orbit splittings at the band edges", "method": {"name": "r²SCAN with spin–orbit coupling", "program": "dft", "known_error": "In our tests on 11 semiconductors with no atom heavier than tellurium, r²SCAN's split-off energies were typically 5% under the measured ones (in Carrier and Wei, arXiv:cond-mat/0403409), while its gaps are usually too narrow, and its spin splittings have had only one test against measurement (Sakano et al., arXiv:1205.3005)."}, "notes": ["The bands, and so the gap, were made self-consistent with spin–orbit coupling, with no atom moved.", "The crystal has an inversion, which with time reversal keeps every level twofold, so no band's spins are split.", "Coordinates of k are in the reciprocal axes of the conventional cell.", "The remaining notes are on the crystal's structure and ground state.", "The gap in r²SCAN+rVV10 is typically 20 to 30% too narrow, by our tests."], "structure": {"cell": {"a": 12.095, "b": 8.066, "c": 10.268, "beta": 102.83}, "sites": [["Ca", "4e", 0, 0.1872, 0.25], ["C", "8f", 0.033, 0.4206, 0.5236], ["C", "8f", 0.1501, 0.4214, 0.4933], ["O", "8f", 0.0288, 0.2833, 0.0446], ["O", "8f", 0.0785, 0.0582, 0.878], ["O", "8f", 0.1374, 0.3851, 0.3539], ["O", "8f", 0.164, -0.0032, 0.2195], ["O", "8f", 0.1882, 0.2437, 0.818], ["N", "8f", 0.1451, 0.1059, 0.8047], ["H", "8f", 0.0416, 0.4082, 0.6317], ["H", "8f", 0.0529, 0.2072, -0.0188], ["H", "8f", 0.1883, 0.4564, 0.0148], ["H", "8f", 0.2034, 0.3278, 0.5541], ["H", "8f", 0.205, 0.4246, 0.326]], "relaxed_in": "r²SCAN+rVV10", "starting_structure": "a measured one from the Crystallography Open Database"}, "values": {"r²SCAN_gap_without_the_coupling_eV": 3.97, "r²SCAN_gap_with_the_coupling_eV": 3.97, "valence_top_at": "zone-boundary point k = (0.5, 0.5, 0)", "conduction_bottom_at": "zone-boundary point k = (1, 0, 0)", "valence_spin_splitting_meV": 0, "valence_spin_splitting_coefficient_α_eV_Å": 0, "conduction_spin_splitting_meV": 0, "conduction_spin_splitting_coefficient_α_eV_Å": 0}, "ground_state": {"method": "r²SCAN+rVV10", "program": "dft", "energy_above_hull_meV_per_atom": 467, "magnetic_order": "none"}, "notes_on_the_results": {"notes": ["Without the coupling, neither edge is a threefold level that lies clear of the other bands, so no split-off energy is given.", "The remaining notes are on the crystal's structure and ground state.", "Its volume ends 8% smaller than in the measured structure from which it began. The calculation leaves out thermal and zero-point expansion."]}, "run_times": {"this_property": ["r²SCAN single point, 2 runs (54 atoms): 9 s (24 k-points) and 13 s (75 k-points) on 16 vCPUs (AMD EPYC).", "r²SCAN single point with band energies, 2 runs (54 atoms, 24 k-points): 11 s (bands at 35 k-points) and 27 s (bands at 53 k-points) on 16 vCPUs (AMD EPYC).", "r²SCAN+SOC single point with band energies (54 atoms, 24 k-points, with a search for the band edges over many further k-points): 33 s on 16 vCPUs (AMD EPYC).", "Together these used 25 vCPU-minutes."]}}